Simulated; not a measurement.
{"series": "dissociative adsorption, as the crystal changes (reaction: SiH₃CH₃(g) → SiH₂CH₃* + H*; face: (001)-2×1; cover of the other sites: none; site: the two atoms of one dimer; strain: strained by −1.5% in its plane)", "what_changes": "the crystal", "about": "These values are gathered from the members' own records, and the series may have further members that aren't given here. A pair of members is compared in the methods that have both. The methods disagree on it if two put it in opposite orders, each by more than any stated margin, and it's otherwise too close to tell if one is within that margin. Signs are counted likewise. A percentage is null where the mean size is within the margin. Agreement between methods doesn't show that they're right.", "quantities": [{"quantity": "the barrier from the lowest earlier minimum on the surface to the saddle, in eV", "methods_and_checks": ["Plane-wave PAW DFT on slabs in the DFT code, with no zero-point terms. A learned potential proposed the structures, r²SCAN+rVV10 converged them, and any other method is a single point on those. This sort of step missed our check against measurements. Against 3 measured activation energies of hydrides' and HCl's sticking on Si(001) and Ge(001), with zero-point terms added and the lowest of our mechanisms for each, r²SCAN+rVV10 was off by 0.33 eV on average (98% of their mean size), and too low in each. On the same structures the error was 0.26 eV (77%) in HSE06-D3(BJ), 0.21 eV (62%) in rev-vdW-DF2, 0.19 eV (57%) in RPBE. An apparent activation energy of sticking is only a rough measure of the saddle's energy from the gas. RPBE has no dispersion term, so can put a state that dispersion binds, as it does a large adsorbed molecule, far too high. The methods' agreement is therefore also counted without it."], "members": [{"member": "Ge, at the two atoms of one dimer (bare Ge and bare Ge)", "r²SCAN+rVV10": 0.64, "HSE06-D3(BJ)": 0.73, "rev-vdW-DF2": 0.76, "RPBE": 0.64}, {"member": "Si, at the two atoms of one dimer (bare Si and bare Si)", "r²SCAN+rVV10": 0.29, "HSE06-D3(BJ)": 0.33, "rev-vdW-DF2": 0.36, "RPBE": 0.36}], "agreement": {"margin": 0.03, "all methods but RPBE": {"on_each_member's_sign": {"agree": 2, "disagree": 0}, "on_each_pair's_order": {"agree": 1, "disagree": 0}}, "all methods": {"on_each_member's_sign": {"agree": 2, "disagree": 0}, "on_each_pair's_order": {"agree": 1, "disagree": 0}}, "HSE06-D3(BJ) against r²SCAN+rVV10": {"on_each_member's_sign": {"agree": 2, "disagree": 0}, "on_each_pair's_order": {"agree": 1, "disagree": 0}, "mean_difference": 0.065, "mean_absolute_difference_as_percent_of_the_mean_size": 14.0, "mean_absolute_difference_in_changes_between_members_as_percent_of_their_mean_size": 14.3}, "rev-vdW-DF2 against r²SCAN+rVV10": {"on_each_member's_sign": {"agree": 2, "disagree": 0}, "on_each_pair's_order": {"agree": 1, "disagree": 0}, "mean_difference": 0.095, "mean_absolute_difference_as_percent_of_the_mean_size": 20.4, "mean_absolute_difference_in_changes_between_members_as_percent_of_their_mean_size": 14.3}, "RPBE against r²SCAN+rVV10": {"on_each_member's_sign": {"agree": 2, "disagree": 0}, "on_each_pair's_order": {"agree": 1, "disagree": 0}, "mean_difference": 0.035, "mean_absolute_difference_as_percent_of_the_mean_size": 7.5, "mean_absolute_difference_in_changes_between_members_as_percent_of_their_mean_size": 20.0}}}, {"quantity": "the largest rise on the whole way from the reactants to the products, any desorption included, in eV", "methods_and_checks": ["Plane-wave PAW DFT on slabs in the DFT code, with no zero-point terms. A learned potential proposed the structures, r²SCAN+rVV10 converged them, and any other method is a single point on those. This sort of step missed our check against measurements. Against 3 measured activation energies of hydrides' and HCl's sticking on Si(001) and Ge(001), with zero-point terms added and the lowest of our mechanisms for each, r²SCAN+rVV10 was off by 0.33 eV on average (98% of their mean size), and too low in each. On the same structures the error was 0.26 eV (77%) in HSE06-D3(BJ), 0.21 eV (62%) in rev-vdW-DF2, 0.19 eV (57%) in RPBE. An apparent activation energy of sticking is only a rough measure of the saddle's energy from the gas. RPBE has no dispersion term, so can put a state that dispersion binds, as it does a large adsorbed molecule, far too high. The methods' agreement is therefore also counted without it."], "members": [{"member": "Ge, at the two atoms of one dimer (bare Ge and bare Ge)", "r²SCAN+rVV10": 0.64, "HSE06-D3(BJ)": 0.73, "rev-vdW-DF2": 0.76, "RPBE": 0.84}, {"member": "Si, at the two atoms of one dimer (bare Si and bare Si)", "r²SCAN+rVV10": 0.29, "HSE06-D3(BJ)": 0.33, "rev-vdW-DF2": 0.36, "RPBE": 0.36}], "agreement": {"margin": 0.03, "all methods but RPBE": {"on_each_member's_sign": {"agree": 2, "disagree": 0}, "on_each_pair's_order": {"agree": 1, "disagree": 0}}, "all methods": {"on_each_member's_sign": {"agree": 2, "disagree": 0}, "on_each_pair's_order": {"agree": 1, "disagree": 0}}, "HSE06-D3(BJ) against r²SCAN+rVV10": {"on_each_member's_sign": {"agree": 2, "disagree": 0}, "on_each_pair's_order": {"agree": 1, "disagree": 0}, "mean_difference": 0.065, "mean_absolute_difference_as_percent_of_the_mean_size": 14.0, "mean_absolute_difference_in_changes_between_members_as_percent_of_their_mean_size": 14.3}, "rev-vdW-DF2 against r²SCAN+rVV10": {"on_each_member's_sign": {"agree": 2, "disagree": 0}, "on_each_pair's_order": {"agree": 1, "disagree": 0}, "mean_difference": 0.095, "mean_absolute_difference_as_percent_of_the_mean_size": 20.4, "mean_absolute_difference_in_changes_between_members_as_percent_of_their_mean_size": 14.3}, "RPBE against r²SCAN+rVV10": {"on_each_member's_sign": {"agree": 2, "disagree": 0}, "on_each_pair's_order": {"agree": 1, "disagree": 0}, "mean_difference": 0.135, "mean_absolute_difference_as_percent_of_the_mean_size": 29.0, "mean_absolute_difference_in_changes_between_members_as_percent_of_their_mean_size": 37.1}}}, {"quantity": "the saddle's energy from the gas, in eV", "methods_and_checks": ["Plane-wave PAW DFT on slabs in the DFT code, with no zero-point terms. A learned potential proposed the structures, r²SCAN+rVV10 converged them, and any other method is a single point on those. This sort of step missed our check against measurements. Against 3 measured activation energies of hydrides' and HCl's sticking on Si(001) and Ge(001), with zero-point terms added and the lowest of our mechanisms for each, r²SCAN+rVV10 was off by 0.33 eV on average (98% of their mean size), and too low in each. On the same structures the error was 0.26 eV (77%) in HSE06-D3(BJ), 0.21 eV (62%) in rev-vdW-DF2, 0.19 eV (57%) in RPBE. An apparent activation energy of sticking is only a rough measure of the saddle's energy from the gas. RPBE has no dispersion term, so can put a state that dispersion binds, as it does a large adsorbed molecule, far too high. The methods' agreement is therefore also counted without it."], "members": [{"member": "Ge, at the two atoms of one dimer (bare Ge and bare Ge)", "r²SCAN+rVV10": 0.13, "HSE06-D3(BJ)": 0.11, "rev-vdW-DF2": 0.35, "RPBE": 0.84}, {"member": "Si, at the two atoms of one dimer (bare Si and bare Si)", "r²SCAN+rVV10": -0.29, "HSE06-D3(BJ)": -0.37, "rev-vdW-DF2": -0.16, "RPBE": 0.32}], "agreement": {"margin": 0.03, "all methods but RPBE": {"on_each_member's_sign": {"agree": 2, "disagree": 0}, "on_each_pair's_order": {"agree": 1, "disagree": 0}}, "all methods": {"on_each_member's_sign": {"agree": 1, "disagree": 1}, "on_each_pair's_order": {"agree": 1, "disagree": 0}}, "HSE06-D3(BJ) against r²SCAN+rVV10": {"on_each_member's_sign": {"agree": 2, "disagree": 0}, "on_each_pair's_order": {"agree": 1, "disagree": 0}, "mean_difference": -0.05, "mean_absolute_difference_as_percent_of_the_mean_size": 23.8, "mean_absolute_difference_in_changes_between_members_as_percent_of_their_mean_size": 14.3}, "rev-vdW-DF2 against r²SCAN+rVV10": {"on_each_member's_sign": {"agree": 2, "disagree": 0}, "on_each_pair's_order": {"agree": 1, "disagree": 0}, "mean_difference": 0.175, "mean_absolute_difference_as_percent_of_the_mean_size": 83.3, "mean_absolute_difference_in_changes_between_members_as_percent_of_their_mean_size": 21.4}, "RPBE against r²SCAN+rVV10": {"on_each_member's_sign": {"agree": 1, "disagree": 1}, "on_each_pair's_order": {"agree": 1, "disagree": 0}, "mean_difference": 0.66, "mean_absolute_difference_as_percent_of_the_mean_size": 314.3, "mean_absolute_difference_in_changes_between_members_as_percent_of_their_mean_size": 23.8}}}, {"quantity": "the adsorption energy, in eV", "methods_and_checks": ["Plane-wave PAW DFT on slabs in the DFT code, with no zero-point terms. A learned potential proposed the structures, r²SCAN+rVV10 converged them, and any other method is a single point on those. This sort of step missed our check against measurements. Against 3 measured activation energies of hydrides' and HCl's sticking on Si(001) and Ge(001), with zero-point terms added and the lowest of our mechanisms for each, r²SCAN+rVV10 was off by 0.33 eV on average (98% of their mean size), and too low in each. On the same structures the error was 0.26 eV (77%) in HSE06-D3(BJ), 0.21 eV (62%) in rev-vdW-DF2, 0.19 eV (57%) in RPBE. An apparent activation energy of sticking is only a rough measure of the saddle's energy from the gas. RPBE has no dispersion term, so can put a state that dispersion binds, as it does a large adsorbed molecule, far too high. The methods' agreement is therefore also counted without it."], "members": [{"member": "Ge, at the two atoms of one dimer (bare Ge and bare Ge)", "r²SCAN+rVV10": -0.52, "HSE06-D3(BJ)": -0.63, "rev-vdW-DF2": -0.4, "RPBE": 0.19}, {"member": "Si, at the two atoms of one dimer (bare Si and bare Si)", "r²SCAN+rVV10": -0.58, "HSE06-D3(BJ)": -0.69, "rev-vdW-DF2": -0.52, "RPBE": -0.05}], "agreement": {"margin": 0.03, "all methods but RPBE": {"on_each_member's_sign": {"agree": 2, "disagree": 0}, "on_each_pair's_order": {"agree": 1, "disagree": 0}}, "all methods": {"on_each_member's_sign": {"agree": 1, "disagree": 1}, "on_each_pair's_order": {"agree": 1, "disagree": 0}}, "HSE06-D3(BJ) against r²SCAN+rVV10": {"on_each_member's_sign": {"agree": 2, "disagree": 0}, "on_each_pair's_order": {"agree": 1, "disagree": 0}, "mean_difference": -0.11, "mean_absolute_difference_as_percent_of_the_mean_size": 20.0, "mean_absolute_difference_in_changes_between_members_as_percent_of_their_mean_size": 0.0}, "rev-vdW-DF2 against r²SCAN+rVV10": {"on_each_member's_sign": {"agree": 2, "disagree": 0}, "on_each_pair's_order": {"agree": 1, "disagree": 0}, "mean_difference": 0.09, "mean_absolute_difference_as_percent_of_the_mean_size": 16.4, "mean_absolute_difference_in_changes_between_members_as_percent_of_their_mean_size": 100.0}, "RPBE against r²SCAN+rVV10": {"on_each_member's_sign": {"agree": 1, "disagree": 1}, "on_each_pair's_order": {"agree": 1, "disagree": 0}, "mean_difference": 0.62, "mean_absolute_difference_as_percent_of_the_mean_size": 112.7, "mean_absolute_difference_in_changes_between_members_as_percent_of_their_mean_size": 300.0}}}, {"quantity": "the reaction energy, in eV", "methods_and_checks": ["Plane-wave PAW DFT on slabs in the DFT code, with no zero-point terms. A learned potential proposed the structures, r²SCAN+rVV10 converged them, and any other method is a single point on those. This sort of step missed our check against measurements. Against 3 measured activation energies of hydrides' and HCl's sticking on Si(001) and Ge(001), with zero-point terms added and the lowest of our mechanisms for each, r²SCAN+rVV10 was off by 0.33 eV on average (98% of their mean size), and too low in each. On the same structures the error was 0.26 eV (77%) in HSE06-D3(BJ), 0.21 eV (62%) in rev-vdW-DF2, 0.19 eV (57%) in RPBE. An apparent activation energy of sticking is only a rough measure of the saddle's energy from the gas. RPBE has no dispersion term, so can put a state that dispersion binds, as it does a large adsorbed molecule, far too high. The methods' agreement is therefore also counted without it."], "members": [{"member": "Ge, at the two atoms of one dimer (bare Ge and bare Ge)", "r²SCAN+rVV10": -1.65, "HSE06-D3(BJ)": -1.74, "rev-vdW-DF2": -1.26, "RPBE": -0.74}, {"member": "Si, at the two atoms of one dimer (bare Si and bare Si)", "r²SCAN+rVV10": -2.32, "HSE06-D3(BJ)": -2.41, "rev-vdW-DF2": -2.1, "RPBE": -1.61}], "agreement": {"margin": 0.03, "all methods but RPBE": {"on_each_member's_sign": {"agree": 2, "disagree": 0}, "on_each_pair's_order": {"agree": 1, "disagree": 0}}, "all methods": {"on_each_member's_sign": {"agree": 2, "disagree": 0}, "on_each_pair's_order": {"agree": 1, "disagree": 0}}, "HSE06-D3(BJ) against r²SCAN+rVV10": {"on_each_member's_sign": {"agree": 2, "disagree": 0}, "on_each_pair's_order": {"agree": 1, "disagree": 0}, "mean_difference": -0.09, "mean_absolute_difference_as_percent_of_the_mean_size": 4.5, "mean_absolute_difference_in_changes_between_members_as_percent_of_their_mean_size": 0.0}, "rev-vdW-DF2 against r²SCAN+rVV10": {"on_each_member's_sign": {"agree": 2, "disagree": 0}, "on_each_pair's_order": {"agree": 1, "disagree": 0}, "mean_difference": 0.305, "mean_absolute_difference_as_percent_of_the_mean_size": 15.4, "mean_absolute_difference_in_changes_between_members_as_percent_of_their_mean_size": 25.4}, "RPBE against r²SCAN+rVV10": {"on_each_member's_sign": {"agree": 2, "disagree": 0}, "on_each_pair's_order": {"agree": 1, "disagree": 0}, "mean_difference": 0.81, "mean_absolute_difference_as_percent_of_the_mean_size": 40.8, "mean_absolute_difference_in_changes_between_members_as_percent_of_their_mean_size": 29.9}}}]}